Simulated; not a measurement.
{"formula": "Si3N4", "space_group": "P6_3/m", "property": "point defect", "of": {"defect": "Y on Si's site"}, "method": {"name": "r²SCAN supercell at one k-point, searched from several starting structures in PBEsol, corrected for its size, and set against HSE06's band edges, with the energies of the states that are stable or nearly so from a larger supercell of 168 atoms", "program": "VASP 6.6.1, with our DFT code for the band edges and the permittivity, and pydefect 0.10.1 for the correction", "known_error": "This sort of defect wasn't checked systematically, but donors' levels deeper than 0.1 eV were 0.4 eV from measured ones on average, and anion vacancies' 0.6 eV; formation energies were 0.5 eV off for Schottky and Frenkel pairs, nearly all in halides, and a like calculation of neutral oxygen vacancies was 0.8 eV off; those tests had no larger supercell."}, "notes": ["The remaining notes are on the crystal's structure and ground state.", "The gap in r²SCAN is typically 20 to 30% too narrow, by our tests."], "caution": "Some of these results are doubtful; see the notes after them.", "structure": {"cell": {"a": 7.606, "c": 2.906}, "sites": [["Si", "6h", 0.1755, 0.4061, 0.25], ["N", "2c", "1/3", "2/3", 0.25], ["N", "6h", 0.3303, 0.2991, 0.25]], "relaxed_in": "r²SCAN", "starting_structure": "a measured one from the Crystallography Open Database"}, "values": {"host_band_gap_eV": 5.77, "stable_charges": null, "transition_levels": [{"charges": "0/-1", "above_valence_band_eV": 0.98, "below_conduction_band_eV": 4.79}], "formation_energy_with_fermi_level_at_valence_band_top_eV": {"0": 5.15, "-1": 6.13}, "formation_energy_with_fermi_level_in_mid_gap_eV": 3.24, "growth_for_these_energies": {"favours_the_defect": "most", "chemical_potentials_from_elements_at_0_K_eV": {"Y": -3.21, "Si": -1.62}, "in_equilibrium_with": ["N₂ gas at 1000 K and 1 bar", "solid Y₃Si₆N₁₁ from the Materials Project"]}, "unpaired_electrons": {"0": 1, "-1": 0}, "capture_of_a_carrier": {"charge_before": 0, "captures": "electron", "zero_phonon_line_eV": 4.79, "relaxation_energy_eV": 1.78, "mean_phonon_energy_meV": null, "huang_rhys_factor": null, "classical_barrier_to_nonradiative_capture_eV": null, "emission_peak_if_radiative_eV": 3.01, "emission_width_at_300_K_eV": 0.87}}, "ground_state": {"method": "r²SCAN", "program": "our DFT code", "energy_above_hull_meV_per_atom": 0, "magnetic_order": "none"}, "notes_on_the_results": {"notes": ["Charges from +3 to −1 were calculated, in a supercell of 84 atoms whose images lie 9.6 Å apart. There, at one mean-value k-point, away from Γ, VASP relaxed 32 defect structures with PBEsol, and then, with r²SCAN, the best at each charge that the defect held. A relaxation stops, often at its first step in the second functional, once it is predicted to gain under 4 meV more in the first or 8 meV in the second, and that gain is counted. One that runs out of steps may have up to 50 meV left. The size correction (after Kumagai and Oba) uses a static permittivity of 7.7.", "Aligned by the mean electrostatic potential, HSE06's valence-band top lies 0.68 eV below r²SCAN's, and its conduction-band bottom 0.11 eV above r²SCAN's, whose gap is 4.98 eV with the supercell's settings. Unless it is said below, a deep level stays put while those edges move, so its depth changes by that edge's shift.", "With r²SCAN, VASP also relaxed the states that are stable or nearly so in a larger supercell, of 168 atoms whose images lie 13.2 Å apart, and corrected them likewise. That changed their energies by +0.10 eV at +1, +0.05 eV at 0 and −0.08 eV at −1. The results include those changes, while the structures, the relaxation that follows a capture and the energy of any state that wasn't run there are the first cell's. Counting from the valence-band top, the first cell alone gave (+2/+1) at 0.11 eV; (+1/0) at 0.62 eV; (0/−1) at 1.11 eV. Not all of that is settled. A still larger cell might move (0/−1) by up to as much again, either way.", "Not every state passed its checks in the larger supercell: at a charge of +2, a carrier that was held in the first cell didn't stay localised there. So that cell gives no settled energy at a charge of +2. Any figure for that charge is only rough, and takes its change from the nearest states that passed, as +0.10 eV at +2. That leaves the list of stable charges and the level (+2/+1) unsettled.", "It isn't clear whether one of its orbitals shifts with a band edge from r²SCAN to HSE06, which leaves its level (+2/+1) unsettled.", "At a charge of −1, it has 4 N at 2.10 to 2.13 Å, where Si had 4 N at 1.73 Å. At a charge of 0, with one unpaired electron and 71% of the atoms' spin on one N, it has 4 N at 2.18 to 2.43 Å, where Si had 4 N at 1.73 Å (of which 1 N is now 3.92 Å away), and lies 2.1 Å off the site. At a charge of +1, with two unpaired electrons and 63% of the atoms' spin on one N, it has 4 N at 2.20 to 2.43 Å, where Si had 4 N at 1.73 Å (of which 1 N is now 4.07 Å away), and lies 2.1 Å off the site. At a charge of +2, with three unpaired electrons and 42% of the atoms' spin on one N, it has 4 N at 2.21 to 2.43 Å, where Si had 4 N at 1.73 Å (of which 1 N is now 4.18 Å away), and lies 2.2 Å off the site.", "At a charge of 0 the defect can capture an electron from the conduction-band bottom, which frees 4.79 eV. The atoms then rearrange, by 19.9 amu^½ Å in mass-weighted distance, and give 1.78 eV to phonons, so the emission peaks at 3.01 eV. Of that relaxation, 0.33 eV is the correction for the cell's size, mostly for the ions' polarisation beyond it. The motion and its forces are only those within the cell. An atom moves by 1.5 Å or more, so that distance is too long if a like site lies nearer. By the forces that set off that motion, the phonons' mean energy is 65 meV, and so the Huang–Rhys factor is 27. That makes the band 0.80 eV wide at half its height in the cold, and 0.87 eV at 300 K. The two states' parabolas cross 1.3 eV up, which is the classical barrier to capture without light. Any error in HSE06's gap passes into these energies. One pair of parabolas doesn't describe so long a move, so the phonons' energy, the Huang–Rhys factor and the barrier can't be trusted. The electron is taken from its band's edge, though by this method it first traps itself in this crystal, by perhaps 0.28 eV, which would lower the zero-phonon line by as much. In our tests in GaN, this method's emission peaks were 0.15 to 0.9 eV too low.", "This method gives each carrier all of its band edge's move from r²SCAN to HSE06, or none of it, though a carrier may really take a part. Carriers that several atoms near the defect share, or that spread widely only in the larger supercell, are given none, which may leave the calculated state too low at a charge of +3, +2 and +1. So the energy at a charge of +2 turns on that, and isn't settled. That leaves the same results unsettled.", "At a charge of +2 the last hole lies on the host, is repelled by the defect, and is bound by less than the valence-band top moves from r²SCAN to HSE06, so that charge isn't counted. At a charge of +1, but for the move of the valence-band top to HSE06's, holes are bound hardly more deeply than in the perfect crystal, if at all, and may lie on the host. So that charge isn't counted. Whether a charge more positive than 0 is stable isn't known, since that turns on an energy that this method can't give.", "These numbers aren't settled, and are only for information. The charges that came out stable are +2, +1, 0 and −1. With the Fermi level at the valence-band top, the formation energy came out at 6.05 eV at a charge of +3, 4.47 eV at +2 and 4.58 eV at +1. Counted from the valence-band top, the runs put the level (+2/+1) at 0.11 eV and the level (+1/0) at 0.57 eV.", "N₂ is taken as no richer than at 1000 K and 1 bar, and all else is at 0 K. The supercell's shape and volume were held, and the strain around this Y reaches its images, so the formation energies may be too high or too low.", "Each charge's spin was chosen at a k-point that splits degenerate levels, and in PBEsol unless another came close there, so a higher one may be the true one. At a charge of 0, +1 and +2 it has moved so far that it is really an interstitial beside a vacancy. Only the nearest neighbours are listed, so longer bonds may be left out. Where Y has a partly filled d shell, its levels are less sure, since r²SCAN misplaces such a shell. HSE06 often makes so wide a gap too narrow, by a few tenths of an eV or, in the widest, by over 2 eV, so levels may lie further from one edge or both than is given, and one just inside the true gap may be missed. The edges' error also passes into the formation energies of charged states, and of those with a shallow or localised carrier."]}, "run_times": {"this_property": ["Our DFT code, r²SCAN single point (14 atoms, 72 k-points): 5 s on 4 vCPUs (AMD EPYC).", "Our DFT code, HSE06 single point with band energies (14 atoms, 63 k-points, bands at 6 k-points): 34 s on 16 vCPUs (AMD EPYC).", "Our DFT code, r²SCAN single point with band energies (14 atoms, 160 k-points, bands at 4 k-points): 6 s on 4 vCPUs (AMD EPYC).", "Our DFT code, r²SCAN DFPT Γ-point phonons, permittivity and Born charges with their ground state (14 atoms, 72 k-points, further k-points of its own for the field's response): 18 s on 16 vCPUs (AMD EPYC).", "pydefect, finite-size charge corrections, 37 runs: 2 to 3 s each on 4 vCPUs, summing to 77 s.", "Its runs, timed or not, include those on the perfect crystal, and any on an element, but not those behind its hull of competing phases."]}}